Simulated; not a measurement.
{"formula": "C2H8Cl6CuNZr", "space_group": "P2_1/c", "property": "electric field gradients and quadrupole couplings", "method": {"name": "r²SCAN+rVV10", "program": "dft", "known_error": "In our tests on 74 crystals, 83 quadrupole couplings of various elements lay typically 10% from the measured ones, and within 25% four times in five, though small ones can be far off."}, "notes": ["The gradients are for atoms at rest. Vzz is the tensor's principal value of largest size. A coupling is the size of eQVzz/h, for the isotope's tabulated quadrupole moment Q (Stone, IAEA, INDC(NDS)-0833, 2021). A site's number counts its element's sites in the structure's order.", "Our tests had no ²H, and no ¹⁴N in a molecule. Where water or a CH₃, NH₃ or NH₄ group turns, a measured coupling is an average, and can be far smaller.", "The remaining notes are on the crystal's structure and ground state.", "r²SCAN binds monovalent Cu in halides too weakly against divalent Cu and the metal, by 0.3 to 0.5 eV for each Cu atom in our tests against measurement. So it makes the real CuCl, CuBr and CuI unstable, and halides with less Cu too stable.", "r²SCAN+rVV10 puts Cu's and Ag's filled d levels too high, so such a compound's gap is typically 0.6 to 1.1 eV too narrow, and can close."], "caution": "Some of these results are doubtful; see the notes after them.", "values": {"sites": {"N": {"Vzz_1e21_V_per_m2": 1.34, "asymmetry": 0.95, "isotope": "14N", "quadrupole_coupling_size_MHz": 0.662, "highest_NQR_line_MHz": 0.654}, "H1": {"Vzz_1e21_V_per_m2": 3.02, "asymmetry": 0.01, "isotope": "2H", "quadrupole_coupling_size_MHz": 0.209, "highest_NQR_line_MHz": 0.157}, "H2": {"Vzz_1e21_V_per_m2": 2.94, "asymmetry": 0.02, "isotope": "2H", "quadrupole_coupling_size_MHz": 0.203, "highest_NQR_line_MHz": 0.153}, "H3": {"Vzz_1e21_V_per_m2": 2.76, "asymmetry": 0.09, "isotope": "2H", "quadrupole_coupling_size_MHz": 0.191, "highest_NQR_line_MHz": 0.147}, "H4": {"Vzz_1e21_V_per_m2": 2.76, "asymmetry": 0.09, "isotope": "2H", "quadrupole_coupling_size_MHz": 0.191, "highest_NQR_line_MHz": 0.147}, "H5": {"Vzz_1e21_V_per_m2": 2.71, "asymmetry": 0.09, "isotope": "2H", "quadrupole_coupling_size_MHz": 0.188, "highest_NQR_line_MHz": 0.145}, "H6": {"Vzz_1e21_V_per_m2": 2.73, "asymmetry": 0.08, "isotope": "2H", "quadrupole_coupling_size_MHz": 0.189, "highest_NQR_line_MHz": 0.146}, "H7": {"Vzz_1e21_V_per_m2": 2.71, "asymmetry": 0.09, "isotope": "2H", "quadrupole_coupling_size_MHz": 0.187, "highest_NQR_line_MHz": 0.144}, "H8": {"Vzz_1e21_V_per_m2": 2.71, "asymmetry": 0.09, "isotope": "2H", "quadrupole_coupling_size_MHz": 0.187, "highest_NQR_line_MHz": 0.144}, "Cu": {"Vzz_1e21_V_per_m2": -2.02, "asymmetry": 0.77, "Vzz_axis": "towards a neighbouring Cl", "isotope": "63Cu", "quadrupole_coupling_size_MHz": 10.8, "highest_NQR_line_MHz": 5.88}, "Zr": {"Vzz_1e21_V_per_m2": -5.09, "asymmetry": 0.18, "isotope": "91Zr", "quadrupole_coupling_size_MHz": 21.6, "highest_NQR_line_MHz": 6.45}, "C1": {"Vzz_1e21_V_per_m2": 4.25, "asymmetry": 0.06}, "C2": {"Vzz_1e21_V_per_m2": 4.29, "asymmetry": 0.06}, "Cl1": {"Vzz_1e21_V_per_m2": 4.9, "asymmetry": 0.3, "isotope": "35Cl", "quadrupole_coupling_size_MHz": 9.68, "highest_NQR_line_MHz": 4.92}, "Cl2": {"Vzz_1e21_V_per_m2": -8.63, "asymmetry": 0.49, "isotope": "35Cl", "quadrupole_coupling_size_MHz": 17.1, "highest_NQR_line_MHz": 8.87}, "Cl3": {"Vzz_1e21_V_per_m2": -7.17, "asymmetry": 0.18, "isotope": "35Cl", "quadrupole_coupling_size_MHz": 14.2, "highest_NQR_line_MHz": 7.12}, "Cl4": {"Vzz_1e21_V_per_m2": -8.01, "asymmetry": 0.6, "isotope": "35Cl", "quadrupole_coupling_size_MHz": 15.8, "highest_NQR_line_MHz": 8.37}, "Cl5": {"Vzz_1e21_V_per_m2": -6.21, "asymmetry": 0.1, "isotope": "35Cl", "quadrupole_coupling_size_MHz": 12.3, "highest_NQR_line_MHz": 6.15}, "Cl6": {"Vzz_1e21_V_per_m2": 4.05, "asymmetry": 0.24, "isotope": "35Cl", "quadrupole_coupling_size_MHz": 8.01, "highest_NQR_line_MHz": 4.04}}}, "structure": {"cell": {"a": 10.099, "b": 9.415, "c": 12.44, "beta": 109.29}, "sites": [["N", "4e", 0.1695, 0.1893, 0.3027], ["H", "4e", 0.0954, 0.2317, 0.7793], ["H", "4e", 0.115, 0.0957, 0.2973], ["H", "4e", 0.1742, 0.1675, 0.136], ["H", "4e", 0.1959, 0.2021, 0.477], ["H", "4e", 0.3006, 0.2114, 0.7246], ["H", "4e", 0.3382, 0.1236, 0.4437], ["H", "4e", 0.3251, 0.1012, 0.2448], ["H", "4e", 0.313, 0.1887, 0.9313], ["Cu", "4e", 0.2411, 0.6975, 0.232], ["Zr", "4e", 0.2532, 0.7427, 0.5009], ["C", "4e", 0.2484, 0.1866, 0.2207], ["C", "4e", 0.2612, 0.2087, 0.423], ["Cl", "4e", 0.0547, 0.5992, 0.8969], ["Cl", "4e", 0.094, 0.6516, 0.6056], ["Cl", "4e", 0.1495, 0.5615, 0.3441], ["Cl", "4e", 0.3576, 0.5674, 0.1416], ["Cl", "4e", 0.3915, 0.6649, 0.8826], ["Cl", "4e", 0.4294, 0.5737, 0.5988]], "relaxed_in": "r²SCAN+rVV10", "starting_structure": "a measured one from the Crystallography Open Database"}, "ground_state": {"method": "r²SCAN+rVV10", "program": "dft", "energy_above_hull_meV_per_atom": 39, "magnetic_order": "none"}, "notes_on_the_results": {"notes": ["By Löwdin's projections, Cu's d orbitals hold 9.79 electrons, and dxy + dx²−y² − (dxz + dyz)/2 − dz² is −0.08, with z along the axis of Vzz. These counts move charge from anions to cations, so they compare only between sites with like neighbours, and to about 0.03 electron. A positive imbalance makes Vzz more positive, but uneven p orbitals, which aren't counted, often outweigh it.", "Where the asymmetry is near 1, Vzz's sign and axis say little."]}, "run_times": {"this_property": ["r²SCAN+rVV10 single point with electric field gradients (76 atoms, 36 k-points): 28 s on 16 vCPUs (AMD EPYC).", "r²SCAN+rVV10 single point (76 atoms, 36 k-points): 60 s on 16 vCPUs (AMD EPYC).", "Together these used 23 vCPU-minutes."]}}